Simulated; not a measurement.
{"subject": "Diffusion of one Bi adatom on Pd(100)", "series": ["Adatoms on Pd(100), in which the adatom changes", "Bi adatoms on metals' fcc (100) faces, in which the substrate's metal changes"], "substrate": "The cell has Pd₈₀ and one adatom, in 10.96 × 10.96 Å at 90°, and is 23.2 Å high. It was cut from the fcc crystal (a = 3.875 Å in PBEsol), with close-packed rows along x, and its lowest 32 atoms are held. The clean slab was relaxed in each semilocal method, also from one random shake, which found nothing lower by over 0.02 eV. No other reconstruction was tried, whatever the real face does.", "method": {"PBEsol": "Plane-wave PAW in the DFT code, with a cutoff of 420 eV (the middle of a smooth one), 3 × 3 k-points centred on Γ, Gaussian smearing of 0.15 eV extrapolated to zero, and a dipole correction. Sites and saddles were run without spin, unless a test of each found a lower magnetic state. Each site and saddle is converged to 0.03 eV/Å on DFT's own forces, and each saddle's DFT curvature along its path is negative or nearly zero, unless a doubt says otherwise. Forces had an SCF tolerance of 1e-6 eV an atom, which is looser than the default. Each energy had the default, and the program's search for lower electronic states. In a magnetic slab that search keeps the order of the slab's moments.", "r²SCAN+rVV10": "Converged in the same way at its own lattice constant (+0.4%), with a cutoff of 450 eV. Its points began at PBEsol's, and it had no search of its own for other sites or paths.", "RPBE": "Converged in the same way at its own lattice constant (+2.7%), with a cutoff of 420 eV. Its points began at PBEsol's, and it had no search of its own for other sites or paths.", "search": "The learned potential PET-MAD-S v1.6.0, corrected to this case's 15 PBEsol points, proposed the structures. From 5 unlike places it found 1 site and traced 1 path between sites, and 2 exchanges with one surface atom, of which DFT followed the lowest if it came within about 0.6 eV of the hops. Every energy here is DFT's, but which sites a saddle joins, and the stability of each point in other directions, rest on that corrected potential.", "left_out": "The energies have no zero-point or thermal part, and no spin–orbit coupling. The cell is neutral, and the surface has no defects but those named."}, "known_errors": ["Against 87 measured barriers on flat faces, mostly of metals, r²SCAN+rVV10's median error is 26% (0.08 eV), more often too high than too low, which misses our mark of 20%. Between cases that share an adatom or a substrate and differ by over 0.1 eV, it has the right order in 169 of 186 pairs, with a mean error of 47% of the mean difference. The measurements have errors too, and those of different laboratories sometimes differ severalfold. On the 67 that all three have, the median errors are 25% in r²SCAN+rVV10, 26% in PBEsol and 19% in RPBE.", "Against 26 measured adsorption energies of metal atoms, nearly all on metals, r²SCAN+rVV10's median error is 26% (0.53 eV; always guessing the measured median gives 15%), and it binds too strongly in 21. That misses our mark of 10%.", "A harder search from other starts, begun on another potential, was made for 24 random cases of this sort. It changed none of 31 barriers by over 0.03 eV, and 2 more had a value in only one of the searches. Rearranged structures are only met by chance, and it met one over 0.1 eV below the usual search's lowest in 1 of those cases. In one its lowest site was 1.6 eV (20%) higher.", "In 15 random cases on flat metals, two more layers with a finer k-mesh and more vacuum changed barriers by a mean of 0.01 eV (2% of their mean size) and at most 0.03 eV, and adsorption energies by a mean of 0.04 eV (1% or less of their mean size) and at most 0.14 eV. In 1 case the larger cell gave no barrier. In one more the two cells' lowest sites were unlike structures, 2.8 eV apart.", "In 11 random cases on flat metals, a wider cell changed barriers by a mean of 0.01 eV (3% of their mean size) and at most 0.07 eV, and adsorption energies by a mean of 0.04 eV (1% of their mean size) and at most 0.11 eV. In one more the two cells' lowest sites were unlike structures, 1.1 eV apart."], "meanings": "An adsorption energy is from the clean slab and the free atom, and is negative where the atom binds. A barrier for hopping is the highest saddle on the lowest route that was found from the adatom's lowest site to a copy of it, less that site's energy. A structure counts as rearranged, and not as a site, if an atom of the slab has left its place, or if the adatom lies over 2 Å below where it would touch the slab from above (by covalent radii). In an exchange the adatom takes a surface atom's place, and that atom becomes the adatom. Its barrier also counts from the lowest site.", "doubts": ["Some of these results are doubtful; see the notes after them."], "energies_eV": {"barrier for hopping, in the easiest direction": {"PBEsol": 1.035, "r²SCAN+rVV10": 1.027, "RPBE": 0.921}, "barrier for exchange with a surface atom": {"PBEsol": 1.204, "r²SCAN+rVV10": 1.187, "RPBE": 0.979}, "adsorption energy": {"PBEsol": -5.251, "r²SCAN+rVV10": -4.82, "RPBE": -4.058}}, "agreement_between_methods": ["The barrier for hopping spans 0.114 eV among these 3 methods, or 11% of their mean size.", "The adsorption energy spans 1.193 eV among these 3 methods, or 25% of their mean size.", "Of the easiest hop and exchange, the easiest hop is lower in PBEsol, r²SCAN+rVV10 and RPBE.", "They agree on the sign of each energy that more than one of them gives."], "rates_per_second": {"about": "At 25, 100, 250 and 400 °C, for crossing one copy of that saddle from the site that its barrier counts from, by transition-state theory with no tunnelling or recrossing. Every method takes PBEsol's prefactors, which treat the adatom alone, on a held slab, as a quantum harmonic oscillator. The prefactors haven't been checked against measurements, and an error of 0.1 eV in a barrier changes a rate 49-fold at 25 °C and 5.6-fold at 400 °C.", "hopping, in the easiest direction": {"prefactor": "2.1e12, 2.1e12, 2.1e12, 2.1e12 (from vibrations of 2.5, 2.5 and 3.5 THz at the site, and 2.6 and 4.0 THz across the saddle)", "PBEsol": "6.6e-6, 2.2e-2, 2.2e2, 3.7e4", "r²SCAN+rVV10": "9.1e-6, 2.8e-2, 2.6e2, 4.2e4", "RPBE": "5.6e-4, 7.6e-1, 2.8e3, 2.6e5", "fastest_over_slowest": "85, 35, 13, 7.1"}, "exchange with a surface atom": {"prefactor": "2.1e12, 2.1e12, 2.1e12, 2.1e12 (assumed to be that for hopping in the easiest direction, so these rates may be tenfold off or more)", "PBEsol": "9.2e-9, 1.1e-4, 5.2e0, 2.0e3", "r²SCAN+rVV10": "1.8e-8, 1.9e-4, 7.6e0, 2.7e3", "RPBE": "5.9e-5, 1.2e-1, 7.7e2, 9.7e4", "fastest_over_slowest": "6.4e3, 1.1e3, 1.5e2, 48"}}, "routes_in_PBEsol": {"barrier for hopping, in the easiest direction": "Routes of this height span the whole plane. On the corrected potential one of them has 1 move, of 2.7 Å, and advances by (0.0, 2.7) Å.", "barrier for exchange with a surface atom": "On the corrected potential the Pd atom that is pushed out ends 4.0 Å from where the adatom was."}, "sites_and_saddles_in_PBEsol": {"lowest site": {"place": "a fourfold hollow", "nearest_neighbours_A": "4 Pd at 2.66", "height_over_the_clean_slab's_outermost_atom_A": 1.8, "most_displaced_atom_of_the_slab": "Pd, by 0.09 Å", "adatom's_Bader_charge_e": 0.58, "adatom's_Hirshfeld_moment_muB": 0.0, "change_in_the_work_function_eV": -0.33, "atoms_around_the_adatom_A": "Bi 0.00 0.00 0.00; Pd 1.42 1.42 -1.74; Pd -1.42 1.42 -1.74; Pd 1.42 -1.42 -1.74; Pd -1.42 -1.42 -1.74; Pd 0.00 0.00 -3.67"}, "saddle of the hop": {"energy_over_the_lowest_site_eV": 1.035, "place": "a bridge", "nearest_neighbours_A": "2 Pd at 2.53", "height_over_the_clean_slab's_outermost_atom_A": 2.0, "most_displaced_atom_of_the_slab": "Pd, by 0.13 Å", "adatom's_Bader_charge_e": 0.56, "adatom's_Hirshfeld_moment_muB": 0.0, "change_in_the_work_function_eV": -0.41, "adatom's_rough_share_of_the_motion_along_the_path": 0.92, "atoms_around_the_adatom_A": "Bi 0.00 0.00 0.00; Pd 1.50 0.00 -2.04; Pd -1.50 0.00 -2.04; Pd 1.37 2.72 -1.94; Pd -1.37 2.72 -1.94; Pd 1.37 -2.72 -1.94; Pd -1.37 -2.72 -1.94; Pd 0.00 -1.38 -3.90; Pd 0.00 1.38 -3.90"}, "saddle of the exchange": {"energy_over_the_lowest_site_eV": 1.204, "nearest_neighbours_A": "2 Pd at 2.58, 1 Pd at 2.59, 1 Pd at 2.85", "height_over_the_clean_slab's_outermost_atom_A": 1.25, "most_displaced_atom_of_the_slab": "Pd, by 1.82 Å, with its neighbours 2 Pd at 2.52, 1 Bi at 2.59, 1 Pd at 2.76 Å", "adatom's_Bader_charge_e": 0.62, "adatom's_Hirshfeld_moment_muB": 0.0, "change_in_the_work_function_eV": -0.24, "adatom's_rough_share_of_the_motion_along_the_path": 0.44, "atoms_around_the_adatom_A": "Bi 0.00 0.00 0.00; Pd -1.00 2.02 -1.25; Pd 2.02 -1.00 -1.25; Pd -1.83 -1.83 -0.03; Pd 1.84 1.84 -1.17; Pd 0.44 0.44 -3.03; Pd -2.25 0.50 -3.10; Pd 0.50 -2.25 -3.10; Pd -3.75 -0.77 -1.26; Pd -0.77 -3.75 -1.26"}, "end of the exchange": {"nearest_neighbours_A": "1 Pd at 2.65, 2 Pd at 2.74, 1 Pd at 2.87, 2 Pd at 2.91, 2 Pd at 2.93, 1 Pd at 2.99", "height_over_the_clean_slab's_outermost_atom_A": 0.33, "most_displaced_atom_of_the_slab": "Pd, by 2.75 Å, with its neighbours 1 Pd at 2.60, 1 Bi at 2.65, 2 Pd at 2.65 Å", "place": "in the place of the atom that it pushed out", "adatom's_Bader_charge_e": 0.7, "adatom's_Hirshfeld_moment_muB": 0.0, "change_in_the_work_function_eV": -0.3, "atoms_around_the_adatom_A": "Bi 0.00 0.00 0.00; Pd -1.57 -1.57 1.46; Pd -0.09 2.73 -0.30; Pd 2.73 -0.09 -0.30; Pd 1.29 1.29 -2.21; Pd -1.44 1.27 -2.18; Pd 1.27 -1.44 -2.18; Pd -2.91 -0.08 -0.29; Pd -0.08 -2.91 -0.29; Pd -1.46 -1.46 -2.17; Pd 2.67 2.67 -0.30; Pd -2.84 2.66 -0.30; Pd 2.66 -2.84 -0.30; Pd -2.91 -2.91 -0.32; Pd -0.09 -0.09 -4.14"}}, "clean_surface": {"work_function_eV": {"PBEsol": 5.24, "r²SCAN+rVV10": 5.14, "RPBE": 4.89}, "top_layer's_d_band_centre_from_the_Fermi_level_eV": {"PBEsol": {"Pd": -1.73}}, "largest_Hirshfeld_moment_of_an_atom_muB": {"PBEsol": 0.0, "r²SCAN+rVV10": 0.47, "RPBE": 0.32}}, "free_atom": {"moment_muB": {"PBEsol": 3.0, "r²SCAN+rVV10": 3.0, "RPBE": 3.0}}, "notes_on_the_results": {"doubts": ["For the saddle of the hop and saddle of the exchange, the program warned in RPBE that it couldn't confirm the electronic state as the lowest.", "The clean slab is magnetic in r²SCAN+rVV10 (up to 0.47 μB on an atom) and RPBE (up to 0.32 μB on an atom), but not in PBEsol. That magnetism may be an error of the functional, which its values then carry."]}, "run_times": ["r²SCAN+rVV10 relaxation of a bulk metal in the DFT code (1 atoms): 9 s on 8 vCPUs (AMD EPYC).", "r²SCAN+rVV10 relaxation of a clean slab (80 atoms): 1,175 s on 16 vCPUs (AMD EPYC).", "PBEsol relaxation of a bulk metal in the DFT code (1 atoms): 7 s on 8 vCPUs (AMD EPYC).", "PBEsol relaxation of a clean slab, 2 runs (80 atoms): 53 to 284 s each on 16 vCPUs (AMD EPYC).", "search for sites and paths on the learned potential PET-MAD-S v1.6.0 (81 atoms): 190 s on 8 vCPUs (AMD EPYC).", "PBEsol single points that steer the search in the DFT code, 3 runs (81 atoms): 8 to 22 s each on one H100.", "search for sites and paths on the learned potential PET-MAD-S v1.6.0, corrected to the DFT points so far, 2 runs (81 atoms): 218 to 227 s each on 8 vCPUs (Intel Xeon).", "PBEsol points that settle a minimum, and its search for lower states, in the DFT code, 2 runs (81 atoms): 32 to 33 s each on one H100.", "PBEsol points that settle a saddle, and its search for lower states, in the DFT code, 2 runs (81 atoms): 36 to 46 s each on one H100.", "PBEsol single point of a clean slab, with the search for lower states, in the DFT code (80 atoms): 264 s on 16 vCPUs (AMD EPYC).", "PBEsol states of a free atom in the DFT code (1 atoms): 13 s on 8 vCPUs (AMD EPYC).", "PBEsol single points for the adatom's vibrations in the DFT code, 2 runs (81 atoms): 20 to 24 s each on one H100.", "r²SCAN+rVV10 single point of a clean slab, with the search for lower states, in the DFT code (80 atoms): 378 s on 16 vCPUs (AMD EPYC).", "r²SCAN+rVV10 states of a free atom in the DFT code (1 atoms): 44 s on 8 vCPUs (AMD EPYC).", "r²SCAN+rVV10 points that settle a minimum, and its search for lower states, in the DFT code (81 atoms): 35 s on one H100.", "r²SCAN+rVV10 points that settle a saddle, and its search for lower states, in the DFT code, 2 runs (81 atoms): 59 to 61 s each on one H100.", "RPBE relaxation of a bulk metal in the DFT code (1 atoms): 12 s on 8 vCPUs (AMD EPYC).", "RPBE relaxation of a clean slab, 2 runs (80 atoms): 61 to 484 s each on 16 vCPUs (AMD EPYC).", "RPBE single point of a clean slab, with the search for lower states, in the DFT code (80 atoms): 442 s on 16 vCPUs (AMD EPYC).", "RPBE states of a free atom in the DFT code (1 atoms): 14 s on 8 vCPUs (AMD EPYC).", "RPBE points that settle a minimum, and its search for lower states, in the DFT code (81 atoms): 44 s on one H100.", "RPBE points that settle a saddle, and its search for lower states, in the DFT code, 2 runs (81 atoms): 55 to 59 s each on one H100."]}